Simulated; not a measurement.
{"formula": "TlAgTe2", "space_group": "I-4m2", "property": "relaxed structure and ground state", "method": {"name": "RPBE", "program": "dft", "in_general": "The crystal is relaxed with density functional theory in a plane-wave PAW code, using RPBE, a GGA functional, with spin. DFT starts from a learned potential's guess (PET-MAD or PET-OMat) where that lies near the starting structure, and from the starting structure too where the guess goes far. A few collinear magnetic orders are tried wherever a moment survives, and the relaxation keeps the starting symmetry unless such an order lowers it. All this is at 0 K, for perfectly ordered crystals, without zero-point energy, spin–orbit coupling, a Hubbard U or long-range dispersion forces."}, "caution": "Some of these results are doubtful; see the notes after them.", "values": {"volume_Å3_per_atom": 32.02, "density_g_per_cm3": 7.36, "formation_energy_eV_per_atom": -0.035, "band_gap_eV": 0.0, "magnetic_order": "none"}, "structure": {"cell": {"a": 3.651, "c": 19.22}, "sites": [["Tl", "2a", 0, 0, 0], ["Ag", "2c", 0, 0.5, 0.25], ["Te", "4e", 0, 0, 0.3644]], "relaxed_in": "RPBE", "starting_structure": "a calculated one from the Materials Project", "before_relaxation": {"space_group": "I-4m2", "cell": {"a": 3.569, "c": 19.01}, "sites": [["Tl", "2a", 0, 0, 0], ["Ag", "2c", 0, 0.5, 0.25], ["Te", "4e", 0, 0, 0.3653]]}}, "notes_on_the_results": {"notes": ["Relaxed TlAgTe₂: space group I-4m2, 4 atoms in the primitive cell, 32.02 Å³ per atom, 7.36 g/cm³", "Neighbours: Tl has 4 Tl at 3.65 Å and 8 Te at 3.67 Å. Ag has 4 Te at 2.86 Å and 4 Ag at 3.65 Å. Te has 2 Ag at 2.86 Å (79° apart) and 4 Tl at 3.67 Å.", "Formation energy: −0.035 eV per atom, from hcp Tl (space group P6_3/mmc), fcc Ag (space group Fm-3m) and trigonal Te (space group P3_121).", "Magnetism: no moments. No lower state came from starting with parallel spins.", "Band gap (RPBE): none, so it is a metal. The density of states at the Fermi level, averaged over about 0.1 eV, is 0.40 per eV per atom."], "on_the_method": {"caveats": ["This structure dates from 1964 and is doubtful: its published cell changes greatly when it is relaxed."]}}, "run_times": {"this_calculation": ["The learned potential PET-MAD, first guess at the structure, which DFT may not use (4 atoms): 10 s on 4 vCPUs (AMD EPYC).", "RPBE single point, 4 runs (4 atoms): from 3 s (256 k-points, light settings) to 16 s (256 k-points, spin-polarised, light settings) on 4 vCPUs, summing to 34 s.", "RPBE relaxation (4 atoms, 324 k-points, 10 steps): 32 s on 4 vCPUs (AMD EPYC).", "RPBE relaxation (4 atoms, 1,944 k-points, 6 steps): 46 s on 16 vCPUs (Intel Xeon).", "RPBE single point with band energies (4 atoms, 324 k-points, bands at 157 k-points): 11 s on 4 vCPUs (AMD EPYC).", "Together these used 18 vCPU-minutes."]}}